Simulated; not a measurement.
{"formula": "Al2AmCmO6", "space_group": "Imm2", "property": "effective masses", "method": {"name": "r²SCAN without spin–orbit coupling or phonons, as the bare bands' conductivity masses, averaged over each edge's carriers at 300 K", "program": "The DFT code and BoltzTraP2 26.3.1", "known_error": "We have no test on magnets or on bands as narrow as its electrons', whose masses depend strongly on the functional, and whose real carriers often hop as small polarons."}, "notes": ["A carrier's mass is the harmonic mean over directions.", "The distance to the next band is the least at one k-point, among the states within 0.1 eV of the edge.", "A density-of-states mass is that of one band with both spins which would hold as many carriers.", "The moments are held in their order, which a real crystal may have lost at 300 K. Another order, even of nearly the same energy, can halve or double a heavy mass.", "In reality an actinide's 5f bands are much changed by spin–orbit coupling and by correlation, which are left out, so the figures for any edge that is made of them are only a rough guide.", "Coordinates of k are in the reciprocal axes of the conventional cell.", "The remaining notes are on the crystal's structure and ground state.", "Nearly all the compounds of Am and Cm from which the hull is built are copies of like elements' compounds, so a missing competing phase is likelier than usual.", "A partly filled 5f shell has several states in r²SCAN, and a calculation can end in one that is up to 0.1 eV per atom above the lowest, with another gap and another ranking of the magnetic orders. An order of the 5f electrons can distort a crystal far more here than it really does: in our tests it strained a cubic one by 3.5%. In our tests against measurement, r²SCAN bound trivalent americium too weakly, by about 0.8 eV for each Am atom, and tetravalent by 0.4. So it can make americium divalent where it really isn't.", "The ground state's moments on americium are the spins alone, without the orbital moments that spin–orbit coupling brings. In trivalent americium, the usual kind, the orbital moment cancels the spin, so americium may really have no moment.", "r²SCAN puts the filled 5f levels of americium too high and the empty ones too low, so the real gap may be much wider than r²SCAN's, as it was by 1.5 to 2 eV in our tests of three dioxides.", "The ground state's two gaps alone don't show whether spin–orbit coupling has inverted the bands.", "r²SCAN can choose the wrong magnetic order, or give one to a crystal that really has none."], "caution": "Some of these results are doubtful; see the notes after them.", "structure": {"cell": {"a": 5.297, "b": 7.456, "c": 5.352}, "sites": [["Al", "4d", 0, 0.2499, 0], ["Am", "2a", 0, 0, 0.4949], ["Cm", "2b", 0, 0.5, 0.5052], ["O", "2a", 0, 0, 0.9378], ["O", "2b", 0, 0.5, 0.065], ["O", "8e", 0.2494, 0.2841, 0.7491]], "relaxed_in": "r²SCAN", "starting_structure": "a guess, made by putting other elements into another crystal's structure, with its cell estimated from like compounds, by learned potentials and a fit to DFT's volumes"}, "values": {"electron_mass_mₑ": 3.6, "electron_masses_by_direction_mₑ": {"along b": 2.1, "along c": 5.3, "along a": 5.7}, "electron_density_of_states_mass_mₑ": 2.5, "effective_density_of_conduction_states_at_300_K_per_cm3": 9.9e+19, "conduction_bottom_at": "zone-boundary point k = (0, 1, 0)", "distance_to_the_next_conduction_band_of_its_spin_eV": 2.55, "distance_to_the_conduction_bottom_of_the_other_spin_eV": 2.68, "hole_mass_mₑ": 2.7, "hole_masses_by_direction_mₑ": {"along c": 1.5, "along b": 3.6, "along a": 5.5}, "hole_density_of_states_mass_mₑ": 2.4, "effective_density_of_valence_states_at_300_K_per_cm3": 9.3e+19, "valence_top_at": "near k = (0.13, 0, 0)", "distance_to_the_next_valence_band_of_its_spin_eV": 0.05, "distance_to_the_valence_top_of_the_other_spin_eV": 1.12}, "ground_state": {"method": "r²SCAN", "program": "dft", "energy_above_hull_meV_per_atom": 9, "magnetic_order": "ferrimagnetic"}, "notes_on_the_results": {"notes": ["Spin–orbit coupling, which is left out, takes much of r²SCAN's gap, so the real masses may be far from these, and even several times lighter.", "The gap of these bands, 0.12 eV, is well under HSE06's, 2.75, so their edges may be other states than the real ones, or have other shapes.", "The remaining notes are on the crystal's structure and ground state.", "The crystal's relaxation began in space group Cm with 10 atoms in the primitive cell, and ended within 0.03 Å of the higher symmetry of space group Imm2."]}, "run_times": {"this_property": ["r²SCAN single point with band energies, 6 runs (10 atoms, 7×7×7 k-mesh, spin-polarised): from 44 s (bands at 150 k-points) to 65 s (bands at 320 k-points) on 16 vCPUs (Intel Xeon), summing to 5.5 min.", "BoltzTraP2, band interpolation and Boltzmann transport (10 atoms, 3 bands, 482 irreducible k-points): 8 s on 4 vCPUs (AMD EPYC).", "Together these used 89 vCPU-minutes."]}}